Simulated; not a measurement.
{"material": "amorphous Si₄₁Al₃₈Ca₂₁ oxide", "nominal_atomic_percent": {"Al": 14.62, "Ca": 8.08, "O": 61.54, "Si": 15.77}, "how_its_cells_were_made": "The learned potential PET-MAD-S 1.6 cooled 6 melts of about 98 atoms (starting temperature 3600 to 4300 K) at 80 to 95 K/ps, with its pressure corrected to DFT's, to 45% of their starting temperature, and then to 300 K in a few ps. VASP, in r²SCAN+rVV10 without spin, then relaxed each glass's atoms and volume at 0 K. Springs kept the hot anions from pairing. So fast a quench leaves more disorder than a real glass has, and the composition may really crystallise or unmix.", "cell": "Number 3 of 6. One cell's values scatter about the glass's.", "atoms_in_the_cell": {"Al": 16, "Ca": 8, "O": 64, "Si": 16}, "structure": {"method": "A learned potential's quench, last relaxed in r²SCAN+rVV10 by our DFT code.", "cubic_cell_side_angstrom": 11.25, "positions_angstrom": {"Al": [[9.46, 6.82, 3.88], [10.84, 7.33, 9.64], [10.09, 0.21, 10.51], [3.26, 3.52, 4.3], [4.19, 9.3, 9.73], [8.38, 3.97, 4.42], [0.8, 9.65, 9.01], [7.99, 9.47, 3.09], [1.38, 7.28, 3.07], [7.65, 8.19, 6.07], [4.76, 2.57, 8.69], [2.1, 7.19, 11.04], [10.27, 2.97, 2.26], [0.56, 0.12, 6.49], [0.25, 4.69, 4.44], [6.94, 5.66, 2.18]], "Ca": [[1.55, 1.36, 9.19], [2.19, 3.0, 1.59], [5.84, 8.21, 0.42], [6.74, 11.11, 8.83], [5.56, 4.94, 6.1], [8.24, 0.05, 5.44], [2.02, 9.94, 0.75], [5.0, 5.01, 11.02]], "O": [[2.6, 10.77, 3.12], [1.85, 5.21, 7.84], [3.79, 3.87, 9.25], [1.4, 1.69, 6.71], [4.52, 11.22, 0.96], [0.46, 10.79, 10.31], [10.1, 11.08, 6.91], [11.19, 4.82, 6.11], [10.46, 1.86, 10.06], [3.7, 1.45, 7.91], [8.99, 7.32, 5.42], [7.53, 6.76, 0.92], [5.78, 9.81, 10.19], [9.87, 5.9, 1.39], [1.47, 7.72, 1.38], [3.46, 0.53, 5.43], [9.65, 7.87, 10.9], [8.78, 2.81, 1.44], [0.56, 11.12, 4.81], [3.58, 3.13, 5.96], [0.5, 6.03, 10.79], [6.05, 3.4, 7.85], [9.04, 8.06, 2.5], [2.92, 6.6, 3.44], [10.65, 6.22, 8.32], [6.59, 1.36, 1.56], [11.18, 6.3, 3.69], [8.06, 5.55, 3.57], [8.58, 3.07, 8.55], [3.27, 10.81, 9.96], [9.08, 10.85, 3.33], [6.4, 7.18, 6.91], [5.85, 6.77, 9.68], [8.05, 9.51, 7.26], [10.99, 1.43, 2.45], [3.54, 8.39, 11.12], [0.15, 3.88, 1.22], [8.95, 10.88, 9.29], [0.24, 10.21, 2.34], [3.54, 4.79, 1.51], [5.19, 0.07, 3.46], [3.47, 2.06, 3.29], [5.38, 6.48, 2.25], [1.66, 3.94, 3.81], [6.53, 4.08, 1.49], [7.82, 3.87, 6.07], [10.06, 3.74, 3.87], [9.71, 4.39, 10.49], [7.4, 2.76, 3.65], [1.28, 8.65, 4.13], [7.35, 1.31, 7.01], [4.55, 4.69, 4.01], [1.43, 10.57, 7.75], [4.42, 8.53, 8.19], [9.51, 11.11, 0.82], [7.33, 9.28, 4.68], [11.2, 3.62, 8.45], [2.85, 1.75, 11.13], [6.73, 9.91, 1.91], [1.21, 8.17, 9.81], [5.28, 1.49, 10.0], [3.07, 6.04, 10.12], [10.48, 8.92, 8.49], [4.32, 5.94, 7.72]], "Si": [[3.68, 0.55, 3.83], [3.17, 5.29, 8.72], [10.75, 5.04, 0.31], [9.07, 7.25, 0.98], [1.16, 10.15, 3.72], [9.42, 10.04, 7.98], [5.35, 7.2, 8.2], [4.03, 5.69, 2.77], [4.06, 0.73, 10.81], [0.24, 5.04, 7.65], [5.81, 0.01, 1.95], [10.23, 0.02, 2.23], [7.3, 2.73, 2.02], [3.0, 1.7, 6.48], [7.52, 2.86, 7.34], [9.94, 3.23, 9.4]]}}, "density": {"method": "The volume that VASP's r²SCAN+rVV10 gave after the learned potential's quench.", "known_error": "It was 4% from the measured density (root mean square) in 45 oxide glasses and dense films.", "g_per_cm3": 2.6}, "thermal_conductivity": {"method": "Calculated by the harmonic theory of Allen and Feldman, in r²SCAN+rVV10 without spin, by our plane-wave PAW DFT code. That relaxed the cell's atoms again at its volume, to 0.003 eV/Å, and found its force constants by perturbation theory, at 500 eV and Γ. They were interpolated to 4×4×4 wavevectors, with the long-ranged forces of the Born charges. A mode's diffusivity sums its couplings to the others by the heat flux, and we gave that sum's delta function a Gaussian's standard deviation of 1.3 meV, which is four spacings of the lower half of the modes. The modes have Bose–Einstein statistics, and the structure is frozen at every temperature. Anharmonicity, the long free paths of sound waves, any electrons' heat and a film's interfaces are left out.", "known_error": "It usually reads low, and it failed its check on films. For about 55 bulk oxide glasses at room temperature, it gave a median 0.8 of the measured value, and 0.65 to 1.1 for eight in ten. About a quarter of those were measured as diffusivities, which we multiplied by our own heat capacities. For 19 oxide and nitride films the median was 0.8 too, but that range was 0.5 to 1.6, and it predicted the changes between one laboratory's films no better than assuming none. In–Zn and In–Ga–Zn oxides read 0.45 to 0.75, and no oxide of Hf or Zr could be checked. Other temperatures are nearly unchecked, and the cold values can be much lower still, as Si₃N₄'s was at 100 K.", "at_300_k_w_per_m_k": 0.925, "along_x_y_and_z_at_300_k_w_per_m_k": [0.879, 0.938, 0.958], "by_temperature_w_per_m_k": {"100 K": 0.441, "150 K": 0.63, "200 K": 0.762, "250 K": 0.856, "300 K": 0.925, "400 K": 1.02, "500 K": 1.07, "600 K": 1.1}}, "dielectric_response": {"method": "Perturbation theory in r²SCAN+rVV10 by our DFT code, on a shifted 2×2×2 mesh, with the ions' part from the harmonic modes at Γ. One soft mode can dominate that part in a cell.", "known_error": "These weren't themselves checked against measurements. In 356 oxide cells both constants were a median 2% above those of a method in VASP, whose static constant erred by about 25% against measured oxides. That one was 1.6 to 1.8 times too high for five of nine films with much La or Zr, and only 0.4 to 0.6 of the four highest measured constants, those of Nb₂O₅, SrTa₂O₆, LaLuO₃ and a bismuth borate.", "electronic_dielectric_constant": 2.47, "static_dielectric_constant": 5.99, "mean_born_charges_e": {"Al": 2.61, "Ca": 2.33, "O": -1.72, "Si": 3.09}}, "run_times": ["r²SCAN+rVV10 relaxation, perturbation theory with a field and Allen–Feldman sums in our DFT code (104 atoms): 490 s on 16 vCPUs (AMD EPYC)."]}